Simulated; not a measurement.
{"material": "amorphous B₃₀Al₂₉Ge₂₉Si₁₂ oxide", "family": "silicate glasses and oxynitrides", "design": {"base": "B", "second": "Si", "second_percent": 12, "third": "Al", "third_percent": 29, "fourth": "Ge", "fourth_percent": 29, "nitrogen": 0}, "nominal_atomic_percent": {"Al": 10.72, "B": 11.09, "Ge": 10.72, "O": 63.03, "Si": 4.44}, "method": "One cell of this glass, which learned potentials quenched from the melt and DFT then relaxed. One cell's values scatter about the glass's. Springs kept the hot anions from pairing. So fast a quench leaves more disorder than a real glass has, and the composition may really crystallise or unmix. VASP then calculated the cells in r²SCAN+rVV10 at one k-point, without spin. A cell counts as relaxed if no force is over 0.15 eV/Å. A learned potential proposes how the ions follow a strain or a field, and directions in which it slides are pinned. That can leave one cell's modulus a fifth too high. The moduli are Voigt's averages, an upper bound. Neighbours are counted within 1.32 times the cation's usual distance to its three nearest anions, and their means are over the cations. The mean bond length averages each kind of bond's median. The formation energy is from the elements' crystals and molecules, whose runs had their own cutoff and k-meshes, with no correction. The electrons' responses are plain r²SCAN's. The spectrum is of independent electrons on a finer mesh, with the empty bands raised by HSE06's shift. Tauc's line is fitted where α is 30,000 to 200,000 per cm, and no gap is given where it ends well below the cells' lowest transitions. The index is at 633 nm, from ε∞ in a finite field, with that spectrum's dispersion.", "check_against_measurements": {"summary": "Against measurements on dense films and bulk glasses of oxides and oxynitrides, this method's mean error, and its root-mean-square error in a change, were: density 1% low and 5% (45 cases); Young's modulus 18% low and 21% (29 cases); index 1% high and 3% (34 cases); dielectric constant κ 3% low and 37% (76 cases); Tauc gap 13% low and 23% (31 cases, and 1 with no value). Over amorphous materials of all sorts, they were 1% high and 2% for 50 bond lengths, and 1% high and 13% for 53 coordination numbers. No formation energy or thermal conductivity was compared.", "properties": {"density": {"bar": "met", "least_change_taken_as_resolved": "12%"}, "Young's modulus": {"bar": "missed, with an error in a change of 21% (23% among films), against a bar of 11% and 64% for predicting no change", "least_change_taken_as_resolved": "26%"}, "refractive index": {"bar": "missed, with an error in a change of 4.1% among films, against a bar of 3.5% and 19% for predicting no change", "least_change_taken_as_resolved": "7%"}, "dielectric constant κ": {"bar": "missed, with an error in a change of 37% (45% among films), against a bar of 15% and 90% for predicting no change", "least_change_taken_as_resolved": "57%"}, "Tauc gap": {"bar": "missed, with an error in a change of 23%, against a bar of 9% and 39% for predicting no change", "least_change_taken_as_resolved": "26%"}, "mean bond length": {"bar": "missed, with an error in a change of 2.7% among films, against a bar of 2% and 22% for predicting no change", "least_change_taken_as_resolved": "4%"}, "mean coordination number": {"bar": "missed, with an error in a change of 13% (15% among films), against a bar of 10% and 69% for predicting no change", "least_change_taken_as_resolved": "17%"}}}, "atoms_in_the_cell": {"Al": 11, "B": 11, "Ge": 11, "O": 65, "Si": 5}, "density_g_per_cm3": 2.834, "youngs_modulus_gpa": 68.622, "mean_coordination": 3.974, "mean_bond_length_angstrom": 1.673, "formation_energy_ev_per_atom": -2.468, "bulk_modulus_gpa": 50.591, "shear_modulus_gpa": 26.933, "failures": [], "structure_from_the_learned_potential": {"cubic_cell_side_angstrom": 11.21, "positions_angstrom": {"Al": [[11.093, 3.327, 5.38], [7.628, 3.85, 2.981], [5.658, 3.12, 9.796], [9.481, 5.89, 4.684], [9.593, 5.547, 1.855], [3.597, 4.127, 7.609], [10.141, 1.281, 9.17], [9.928, 7.175, 7.63], [1.942, 9.05, 3.919], [4.41, 0.682, 7.924], [9.872, 8.92, 5.035]], "B": [[5.493, 4.018, 1.26], [7.572, 6.96, 9.349], [6.085, 10.154, 9.211], [5.356, 6.516, 1.681], [4.481, 9.964, 2.899], [1.763, 7.841, 7.458], [4.737, 10.394, 0.321], [4.497, 7.542, 3.784], [8.07, 4.291, 11.075], [4.025, 10.845, 5.161], [5.62, 5.775, 8.596]], "Ge": [[2.241, 0.563, 10.256], [1.639, 1.763, 7.726], [1.419, 10.232, 6.353], [0.82, 5.052, 7.434], [7.859, 3.473, 5.962], [1.25, 4.127, 2.005], [2.987, 3.236, 0.381], [9.089, 0.612, 6.039], [9.07, 10.11, 8.839], [8.948, 4.386, 8.643], [6.95, 8.603, 0.348]], "O": [[0.689, 6.985, 7.534], [6.894, 3.886, 4.659], [5.002, 10.318, 8.531], [8.493, 5.458, 3.326], [4.78, 3.263, 0.243], [2.063, 5.056, 3.257], [2.155, 2.567, 1.789], [7.334, 10.099, 8.696], [9.621, 7.282, 5.836], [10.878, 4.44, 1.453], [2.182, 4.798, 8.417], [4.97, 4.527, 8.754], [4.412, 0.324, 6.19], [3.222, 2.445, 7.351], [1.52, 9.179, 7.707], [9.543, 7.148, 1.199], [0.399, 9.466, 5.122], [8.241, 4.496, 1.186], [5.406, 5.364, 1.0], [1.592, 10.065, 2.581], [5.399, 1.763, 8.84], [8.346, 6.728, 8.29], [4.948, 6.553, 2.99], [10.886, 6.11, 3.649], [5.388, 6.613, 7.553], [9.569, 8.554, 3.419], [10.623, 9.587, 1.226], [1.081, 0.102, 0.247], [0.231, 3.059, 3.658], [9.542, 11.153, 10.136], [4.632, 10.841, 3.915], [2.256, 4.782, 0.558], [4.656, 7.479, 5.128], [0.557, 3.131, 7.028], [2.807, 2.23, 10.214], [3.883, 8.703, 3.197], [4.958, 10.245, 1.658], [3.681, 10.906, 10.959], [10.239, 1.567, 5.032], [7.18, 3.453, 10.498], [10.855, 0.71, 2.453], [5.905, 9.922, 10.729], [8.897, 5.043, 10.252], [5.68, 7.687, 1.052], [1.1, 0.693, 6.415], [8.83, 10.242, 5.477], [9.523, 2.795, 8.828], [10.333, 5.331, 7.94], [3.819, 5.092, 6.18], [8.022, 9.318, 1.458], [2.999, 7.446, 7.137], [6.441, 6.196, 9.59], [2.692, 0.309, 8.524], [7.8, 1.738, 6.252], [1.893, 7.385, 4.411], [7.865, 7.993, 10.215], [6.102, 3.399, 2.219], [2.828, 10.031, 5.22], [8.839, 2.506, 2.997], [0.858, 5.06, 5.604], [0.674, 1.41, 9.191], [9.982, 8.838, 8.182], [9.688, 0.284, 7.686], [9.529, 4.239, 5.555], [7.594, 4.253, 7.519]], "Si": [[9.488, 8.609, 1.832], [4.208, 6.619, 6.427], [1.176, 5.978, 4.211], [0.462, 10.736, 1.64], [10.272, 1.926, 3.324]]}}, "structure_relaxed_by_dft": {"cubic_cell_side_angstrom": 11.195, "positions_angstrom": {"Al": [[11.087, 3.316, 5.38], [7.606, 3.834, 2.981], [5.661, 3.113, 9.779], [9.472, 5.869, 4.705], [9.58, 5.54, 1.9], [3.602, 4.121, 7.602], [10.115, 1.277, 9.183], [9.945, 7.163, 7.634], [1.939, 9.042, 3.938], [4.408, 0.709, 7.889], [9.876, 8.899, 5.047]], "B": [[5.472, 4.009, 1.245], [7.581, 6.964, 9.331], [6.082, 10.16, 9.162], [5.354, 6.516, 1.649], [4.458, 9.957, 2.871], [1.772, 7.836, 7.463], [4.728, 10.391, 0.287], [4.5, 7.542, 3.769], [8.057, 4.294, 11.09], [4.023, 10.856, 5.14], [5.626, 5.771, 8.585]], "Ge": [[2.22, 0.558, 10.219], [1.637, 1.763, 7.716], [1.435, 10.229, 6.38], [0.834, 5.043, 7.436], [7.844, 3.459, 5.967], [1.231, 4.103, 2.004], [2.966, 3.233, 0.354], [9.087, 0.597, 6.054], [9.064, 10.085, 8.843], [8.938, 4.392, 8.646], [6.943, 8.619, 0.332]], "O": [[0.703, 6.968, 7.517], [6.865, 3.839, 4.656], [4.992, 10.322, 8.491], [8.467, 5.443, 3.362], [4.764, 3.252, 0.223], [2.063, 5.039, 3.245], [2.14, 2.545, 1.765], [7.33, 10.102, 8.641], [9.629, 7.262, 5.836], [10.84, 4.419, 1.443], [2.198, 4.789, 8.429], [4.978, 4.521, 8.743], [4.424, 0.358, 6.16], [3.229, 2.442, 7.34], [1.522, 9.17, 7.734], [9.505, 7.129, 1.216], [0.41, 9.439, 5.154], [8.222, 4.499, 1.218], [5.38, 5.353, 0.981], [1.573, 10.051, 2.6], [5.419, 1.763, 8.814], [8.359, 6.707, 8.279], [4.97, 6.569, 2.966], [10.861, 6.073, 3.631], [5.401, 6.6, 7.531], [9.579, 8.553, 3.425], [10.608, 9.558, 1.21], [1.083, 0.091, 0.25], [0.238, 3.045, 3.653], [9.509, 11.136, 10.152], [4.603, 10.845, 3.878], [2.221, 4.777, 0.543], [4.654, 7.472, 5.112], [0.565, 3.134, 7.028], [2.797, 2.23, 10.168], [3.86, 8.695, 3.194], [4.926, 10.213, 1.625], [3.679, 10.917, 10.91], [10.221, 1.563, 5.029], [7.168, 3.462, 10.502], [10.822, 0.703, 2.436], [5.907, 9.928, 10.69], [8.886, 5.048, 10.263], [5.671, 7.676, 0.995], [1.087, 0.704, 6.396], [8.823, 10.206, 5.5], [9.499, 2.79, 8.817], [10.335, 5.325, 7.956], [3.796, 5.096, 6.173], [8.0, 9.309, 1.479], [3.014, 7.454, 7.136], [6.446, 6.205, 9.577], [2.685, 0.306, 8.481], [7.798, 1.725, 6.282], [1.885, 7.368, 4.407], [7.871, 8.015, 10.186], [6.079, 3.396, 2.213], [2.831, 10.026, 5.229], [8.826, 2.507, 3.003], [0.849, 5.048, 5.593], [0.665, 1.389, 9.191], [9.995, 8.82, 8.192], [9.704, 0.279, 7.694], [9.518, 4.22, 5.566], [7.571, 4.256, 7.52]], "Si": [[9.47, 8.599, 1.839], [4.208, 6.622, 6.417], [1.175, 5.96, 4.203], [0.457, 10.713, 1.637], [10.255, 1.914, 3.325]]}}, "run_times": ["melt and quench on the learned potential PET-MAD-S 1.6 (with VASP's single points, to correct its pressure), 6 runs (100 to 103 atoms): 8,119 to 11,286 s each on 4 vCPUs (AMD EPYC).", "r²SCAN+rVV10 relaxation in VASP, 6 runs (100 to 103 atoms): 524 to 923 s each on 16 vCPUs (AMD EPYC, Intel Xeon).", "r²SCAN response to a field in VASP, 4 runs (100 to 103 atoms): 1,074 to 2,889 s each on 16 vCPUs (AMD EPYC, Intel Xeon).", "r²SCAN+rVV10 force constants in VASP, 4 runs (100 to 103 atoms): 1,024 to 1,352 s each on 16 vCPUs (AMD EPYC, Intel Xeon).", "r²SCAN+rVV10 elastic constants in VASP, 6 runs (100 to 103 atoms): 1,302 to 2,951 s each on 16 vCPUs (AMD EPYC).", "HSE06 levels in VASP, 4 runs (100 to 103 atoms): 152 to 258 s each on 16 vCPUs (AMD EPYC).", "r²SCAN optical spectrum in VASP, 4 runs (100 to 103 atoms): 487 to 946 s each on 16 vCPUs (AMD EPYC)."]}